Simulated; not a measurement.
{"film": "amorphous InGaZnO₄ of low density (5.24 g/cm³)", "defect": "one added H", "method": "Plane-wave PAW DFT in VASP 6.6.1, with the potentials In_d, Ga_d_GW, Zn, O and H, at 450 eV, in a periodic amorphous cell of about 72 metal atoms, made self-consistent at the one k-point (¼, ¼, ¼). Each run begins with a rough one in PBEsol, which in a charged cell gives a BRMIX warning, as it starts from neutral atoms. Every run is a single point at a structure that r²SCAN relaxed in our DFT code, in a cell that a learned potential had quenched. A defect's structure is a minimum from a search about one site. It needn't be the lowest there, nor its charge the stable one. The cell has one defect for about 100 O, and a uniform background cancels any charge. Its O are matched to the perfect film's by the least movement, which also names any vacant site, and a distance from the defect is from the nearest of that site and its H. The O K edge is the absorption of X-rays by one O's 1s electron, in the dipole approximation, as the mean of three polarisations. The cell is made self-consistent, without spin, with a whole 1s electron or half of one taken from that O and from the cell, in the meta-GGA r²SCAN or LAK. With that density held, the empty levels are found at four special k-points. A line's energy is its level, plus the cost in total energy of the whole hole in the same functional, plus one constant for each method, which puts crystalline ZnO's highest peak at 537.6 eV, the median of seven published spectra, which span 1.1 eV. Lines are Gaussians, 1 eV wide at half height, and there are no vibrations or excitations of a second electron. Everything is for 528 to 548 eV. The edge is where the cross-section first reaches 0.25 Mb, the mean energy is weighted by it, and a peak is a maximum that stands out by 3% of the highest. An initial-state shift is the depth of r²SCAN's 1s level with no hole, less the mean in the perfect cell. For that, the levels of the half of the atoms that lie furthest from the defect are aligned with the perfect cell's. The O is the hydroxyl's, or at a vacancy the one within 4 Å whose level the vacancy changes most, up or down. It's compared with the O at the same site of the perfect film. A film's spectrum would be the mean over all its O. The initial-state shifts aren't corrected for the charged defect's periodic images or background. In, Ga and Zn count as bonded to O within 2.65, 2.35 and 2.5 Å, and to H within 2.45, 2.2 and 2.25, and H to O within 1.3.", "film's_making": "The film is modelled by 8 cubic, periodic and stoichiometric cells of 168 atoms, with no surface and no hydrogen of their own. A learned potential cooled each from a melt, at 10 K/ps from 1,900 to 700 K, in a swollen box that it then released, which left it less dense, with wider voids. r²SCAN relaxed the cells to zero pressure, though a cube keeps a shear stress of about 1 GPa, and aged them: it put a vacancy (neutral, and +2) or a proton at each O, or a hydride beside each metal atom, relaxed, undid that and relaxed again, and kept any form that was over 0.04 eV lower with no O–O or metal–metal bond. A wider search can still find lower ones. A sputtered or ALD film isn't made so, and its structure may differ.", "known_errors": "At three sites in r²SCAN with a whole hole, a 3×3×3 mesh in place of the four k-points changed the cross-section by 1% on average, and moved the edge and peaks by at most 0.1 eV, though a faint peak can come or go. No larger cell was tried, and no second code has repeated a spectrum.", "lab_check": "Six measured peaks of crystalline β-Ga₂O₃, In₂O₃ and Mg(OH)₂ were compared with our nearest ones. On the scale that we had fixed beforehand, from the highest peaks of ZnO and MgO, r²SCAN's with a whole hole were 1.0 eV off on average, or 30% of the peaks' spacing, which misses our bar of 15%. That matched different peaks of MgO, so after seeing the spectra we set the scale here on ZnO alone. On it the miss is 0.5 eV (15%) with a whole hole in either functional, which is no fresh test. Half a hole does as well on the oxides, but gives no separate first peak in the hydroxide. The heights weren't checked, and we found no measured spectrum of a film like these or of a defect.", "series": "O K edges: added H atoms in amorphous InGaZnO₄ of low density (5.24 g/cm³)", "cell": {"name": "cell 2, site 98", "atoms_with_no_defect": "In24 Ga24 Zn24 O96", "side_Å": 13.11, "film's_density_g/cm³": 5.24}, "charge": "+1", "hydrogen_is": "a hydroxyl", "atoms_within_4_Å_of_the_defect_or_described_below,_by_their_numbers_in_this_cell,_xyz_in_Å": "H 168: 0.00 0.00 0.00; O 144: 0.13 -0.95 0.11; In 7: -0.26 -1.95 -1.74; In 17: -1.51 -1.99 1.08; O 94: 2.31 1.35 -0.51; O 118: -2.67 -0.22 1.16; O 99: -1.50 2.54 -0.38; O 116: 1.49 -1.06 -2.40; Ga 41: -2.39 1.60 0.95; O 98: 1.43 1.05 2.53; Ga 44: 2.68 0.94 1.24; Zn 59: 2.85 -0.52 -1.14; O 106: -1.54 -0.54 -2.68; O 72: -2.40 -2.30 -0.80; O 147: -0.50 -2.11 2.83; O 140: 3.57 -0.67 0.67; Ga 40: -3.16 -0.90 -1.81; O 148: 0.07 -3.76 -0.28; O 119: -1.64 2.28 2.52; Zn 49: 0.30 2.69 2.66; O 154: -3.70 0.78 -1.26", "O": "atom 144", "is": "a hydroxyl's O", "neighbours_(and_how_many_O_each_metal_has)": "In at 2.14 Å (6 O), In at 2.17 Å (5 O); H at 0.967 Å", "from_the_defect_Å": 0.97, "in_the_perfect_film": "Zn at 1.97 Å (5 O), In at 2.06 Å (5 O), In at 2.06 Å (5 O)", "moved_from_there_Å": 0.53, "initial-state_shift_in_r²SCAN_eV": 0.4, "of_which_the_change_from_the_perfect_film_eV": 1.14, "absorption_in_the_perfect_film": {"cross-section_in_Mb_at_every_0.5_eV_from_528_eV": {"r²SCAN, whole hole": "0.00 0.00 0.00 0.00 0.03 0.08 0.21 0.40 0.53 0.62 0.70 0.77 0.73 0.74 0.75 0.70 0.71 0.74 0.75 0.69 0.62 0.60 0.57 0.53 0.57 0.61 0.56 0.48 0.39 0.33 0.32 0.35 0.36 0.36 0.37 0.38 0.36 0.32 0.33 0.38 0.40", "r²SCAN, half a hole": "0.00 0.00 0.00 0.02 0.05 0.12 0.24 0.36 0.49 0.61 0.75 0.80 0.79 0.81 0.78 0.77 0.82 0.89 0.87 0.78 0.72 0.72 0.71 0.72 0.80 0.83 0.73 0.58 0.45 0.40 0.42 0.44 0.42 0.42 0.45 0.44 0.38 0.37 0.41 0.44 0.42", "LAK, whole hole": "0.00 0.00 0.00 0.01 0.03 0.09 0.22 0.39 0.50 0.63 0.75 0.81 0.78 0.77 0.74 0.70 0.72 0.72 0.69 0.61 0.54 0.53 0.53 0.51 0.56 0.59 0.54 0.45 0.38 0.33 0.33 0.34 0.36 0.36 0.37 0.37 0.34 0.31 0.34 0.37 0.38"}, "peaks_in_eV_(and_Mb)": {"r²SCAN, whole hole": "533.5 (0.77), 534.8 (0.76), 536.8 (0.75), 540.5 (0.61), 545.5 (0.38)", "r²SCAN, half a hole": "534.5 (0.81), 536.6 (0.89), 540.4 (0.84), 543.5 (0.44), 545.2 (0.45)", "LAK, whole hole": "533.5 (0.81), 540.4 (0.59), 545.3 (0.37)"}, "edge_eV": {"r²SCAN, whole hole": 531.11, "r²SCAN, half a hole": 531.04, "LAK, whole hole": 531.07}, "mean_energy_eV": {"r²SCAN, whole hole": 538.39, "r²SCAN, half a hole": 538.6, "LAK, whole hole": 538.31}}, "absorption_with_the_defect": {"cross-section_in_Mb_at_every_0.5_eV_from_528_eV": {"r²SCAN, whole hole": "0.00 0.00 0.00 0.00 0.00 0.00 0.00 0.01 0.04 0.12 0.26 0.54 0.92 1.25 1.29 1.19 0.94 0.68 0.60 0.69 0.82 0.89 0.85 0.71 0.59 0.58 0.60 0.54 0.51 0.50 0.49 0.43 0.38 0.38 0.40 0.37 0.36 0.38 0.39 0.40 0.36", "r²SCAN, half a hole": "0.00 0.00 0.00 0.00 0.00 0.00 0.00 0.01 0.04 0.09 0.19 0.30 0.47 0.64 0.81 1.03 1.14 0.92 0.75 0.78 0.87 1.02 1.07 0.94 0.84 0.82 0.77 0.73 0.73 0.72 0.63 0.52 0.47 0.47 0.45 0.43 0.45 0.46 0.48 0.44 0.39", "LAK, whole hole": "0.00 0.00 0.00 0.00 0.00 0.00 0.00 0.01 0.06 0.17 0.36 0.65 0.99 1.21 1.18 1.07 0.88 0.70 0.63 0.68 0.78 0.83 0.79 0.67 0.56 0.55 0.58 0.54 0.50 0.50 0.49 0.44 0.39 0.39 0.41 0.37 0.35 0.37 0.38 0.38 0.34"}, "peaks_in_eV_(and_Mb)": {"r²SCAN, whole hole": "534.8 (1.30), 538.6 (0.89), 547.3 (0.40)", "r²SCAN, half a hole": "535.9 (1.14), 538.8 (1.07), 547.0 (0.48)", "LAK, whole hole": "534.6 (1.21), 538.5 (0.83), 541.0 (0.58), 547.2 (0.38)"}, "edge_eV": {"r²SCAN, whole hole": 532.96, "r²SCAN, half a hole": 533.29, "LAK, whole hole": 532.75}, "mean_energy_eV": {"r²SCAN, whole hole": 539.04, "r²SCAN, half a hole": 539.79, "LAK, whole hole": 538.97}}, "change_from_the_perfect_film_eV": {"edge": {"r²SCAN, whole hole": 1.86, "r²SCAN, half a hole": 2.25, "LAK, whole hole": 1.68}, "mean energy": {"r²SCAN, whole hole": 0.65, "r²SCAN, half a hole": 1.19, "LAK, whole hole": 0.66}}, "run_times": ["r²SCAN ground state, with core levels and field gradients, in VASP, 2 runs (168 to 169 atoms): 1,088 to 1,613 s each on 16 vCPUs (AMD EPYC).", "r²SCAN single point with a core hole, and its absorption at that density, in VASP, 2 runs (168 to 169 atoms): 1,635 to 3,014 s each on 16 vCPUs (AMD EPYC).", "r²SCAN single point with half a core hole, and its absorption at that density, in VASP, 2 runs (168 to 169 atoms): 1,871 to 1,900 s each on 16 vCPUs (AMD EPYC, Intel Xeon).", "LAK single point with a core hole, and its absorption at that density, in VASP, 2 runs (168 to 169 atoms): 2,363 to 2,702 s each on 16 vCPUs (AMD EPYC).", "LAK ground state, with core levels and field gradients, in VASP, 2 runs (168 to 169 atoms): 921 to 982 s each on 16 vCPUs (AMD EPYC)."]}